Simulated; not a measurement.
{"formula": "IrAsSe", "space_group": "Pca2_1", "property": "Seebeck coefficient against doping and temperature", "of": {"carriers": "electrons"}, "method": {"name": "Boltzmann equation at a constant relaxation time, on HSE06's bands with spin–orbit coupling, as our own script fitted them to its levels and r²SCAN's", "program": "The DFT code and BoltzTraP2 26.3.1", "known_error": "In our only tests with gaps over 1 eV in r²SCAN, on three oxides and TiCoSb, whose gaps reach 2.2 eV, it fell short of all 14 measured coefficients, typically by a third."}, "notes": ["BoltzTraP2 interpolated the bands from 471 k-points that symmetry leaves distinct, and misses further points near the edges by about 2 meV.", "Each mass is that of one parabolic band with as many electrons and the same conductivity or Seebeck coefficient.", "The values without an axis are for grains of all orientations side by side.", "While one sign of carrier conducts, the coefficient depends on how the relaxation time changes with energy, and not on its length. The second set of values has scattering in proportion to the density of states, which in doped crystals missed measurements by more, nearly always falling short, and sometimes had the wrong sign.", "Doping only moves the Fermi level in the static crystal's bands, which is crude at 10²¹ per cm³. Phonon drag and polarons are left out, and whether the crystal can be so doped or so heated isn't calculated.", "The remaining notes are on the crystal's structure and ground state.", "The gap in r²SCAN is typically 20 to 30% too narrow, by our tests."], "structure": {"cell": {"a": 5.971, "b": 5.987, "c": 5.964}, "sites": [["Ir", "4a", 0.006, 0.2434, 0], ["As", "4a", 0.12, 0.1269, 0.3774], ["Se", "4a", 0.1161, 0.6353, 0.113]], "relaxed_in": "r²SCAN", "starting_structure": "a calculated one from the Open Quantum Materials Database"}, "values": {"net_doping_per_cm3": [1e+18, 1e+19, 1e+20, 1e+21], "seebeck_coefficient_microvolt_per_K": {"300 K": [-444, -250, -90, -48], "600 K": [-539, -342, -164, -90], "900 K": [-614, -417, -234, -130]}, "seebeck_coefficient_with_scattering_by_density_of_states_microvolt_per_K": {"300 K": [-393, -202, -54, 7], "600 K": [-478, -282, -102, 6], "900 K": [-530, -333, -144, -12]}, "seebeck_coefficient_by_axis_microvolt_per_K": {"a": {"300 K": [-446, -252, -92, -45], "600 K": [-542, -346, -167, -86], "900 K": [-617, -420, -236, -126]}, "b": {"300 K": [-444, -250, -90, -49], "600 K": [-538, -342, -163, -90], "900 K": [-613, -416, -233, -128]}, "c": {"300 K": [-441, -248, -89, -50], "600 K": [-536, -340, -161, -96], "900 K": [-613, -416, -234, -136]}}, "conductivity_over_relaxation_time_1e18_per_ohm_m_s": {"300 K": [0.039, 0.39, 3.7, 25], "600 K": [0.036, 0.36, 3.4, 24], "900 K": [0.032, 0.32, 3.0, 23]}, "conductivity_over_relaxation_time_by_axis_1e18_per_ohm_m_s": {"a": {"300 K": [0.037, 0.37, 3.5, 25], "600 K": [0.035, 0.35, 3.3, 24], "900 K": [0.031, 0.31, 3.0, 23]}, "b": {"300 K": [0.037, 0.37, 3.5, 23], "600 K": [0.034, 0.34, 3.2, 23], "900 K": [0.03, 0.3, 2.8, 22]}, "c": {"300 K": [0.043, 0.43, 4.0, 26], "600 K": [0.039, 0.39, 3.6, 25], "900 K": [0.034, 0.34, 3.2, 25]}}, "fermi_level_above_the_conduction_band_bottom_eV": {"300 K": [-0.07, 0.0, 0.1, 0.37], "600 K": [-0.2, -0.07, 0.08, 0.35], "900 K": [-0.35, -0.17, 0.03, 0.31]}, "conductivity_mass_in_electron_masses": {"300 K": [0.72, 0.72, 0.77, 1.1], "600 K": [0.78, 0.79, 0.84, 1.2], "900 K": [0.88, 0.89, 0.93, 1.2]}, "seebeck_mass_in_electron_masses": {"300 K": [0.68, 0.68, 0.69, 1.6], "600 K": [0.71, 0.71, 0.75, 1.6], "900 K": [0.85, 0.86, 0.92, 1.7]}, "highest_power_factor_over_relaxation_time_1e10_W_per_m_K2_s": {"300 K": 5.7, "600 K": 20, "900 K": 39}, "doping_at_that_power_factor_per_cm3": {"300 K": 1e+21, "600 K": 1e+21, "900 K": 1e+21}, "seebeck_coefficient_at_that_power_factor_microvolt_per_K": {"300 K": -48, "600 K": -90, "900 K": -130}, "with_a_coefficient_of_at_least_100_microvolt_per_K": {"highest_power_factor_over_relaxation_time_1e10_W_per_m_K2_s": {"300 K": 3.2, "600 K": 11}, "doping_at_that_power_factor_per_cm3": {"300 K": 4e+19, "600 K": 4e+20}, "seebeck_coefficient_at_that_power_factor_microvolt_per_K": {"300 K": -138, "600 K": -100}}, "gap_of_these_bands_eV": 1.89}, "ground_state": {"method": "r²SCAN", "program": "dft", "energy_above_hull_meV_per_atom": 0, "magnetic_order": "none"}, "notes_on_the_results": {"notes": ["The bands are r²SCAN's, corrected by a fit to HSE06's own levels at 38 k-points. Near the edges the fit misses a point that is left out of it by about 6 meV, on average.", "The bands have a gap of 1.89 eV, against a gap of 1.40 eV in r²SCAN with spin–orbit coupling.", "Within 0.3 eV of their bottom, the conduction bands have minima at Γ (one valley).", "The highest power factor is sought among the dopings of 10¹⁷ to 10²¹ per cm³ that give the coefficient the carriers' own sign, and leave the Fermi level within 0.5 eV of the gap. At 300, 600 and 900 K it is still rising at one of those limits. At 300 and 600 K its coefficient is under 100 μV/K in size, so the carriers' own conduction of heat would leave a poor thermoelectric."]}, "run_times": {"this_property": ["r²SCAN+SOC single point with band energies, 12 runs (12 atoms, 54 k-points): from 25 s (bands at 67 k-points) to 78 s (bands at 80 k-points) on 16 vCPUs, summing to 8.8 min.", "Gaussian-process model of a hybrid's correction to the bands, 3 runs: 2 to 3 s each on 4 vCPUs (AMD EPYC), summing to 7 s.", "HSE06+SOC single point with band energies, 5 runs (12 atoms, 3×3×3 k-mesh, bands at 6 k-points, light settings): 81 s to 5.8 min each on 32 vCPUs, summing to 16 min.", "BoltzTraP2, band interpolation and Boltzmann transport (12 atoms, 20 bands, 471 irreducible k-points): 16 s on 4 vCPUs (AMD EPYC).", "BoltzTraP2, band interpolation and search for valleys (12 atoms, 20 bands, 471 irreducible k-points): 18 s on 4 vCPUs (AMD EPYC).", "Together these used 11 vCPU-hours."]}}